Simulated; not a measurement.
{"formula": "CeRu4P12", "space_group": "Im-3", "property": "a calculation that gave no result", "of": "a magnetic insulator's quasiparticle gap, and each spin's band edges", "method": {"name": "spin-polarised G₀W₀, starting from the crystal as relaxed in r²SCAN", "program": "VASP 6.6.1", "settings": {"start": "r²SCAN+U"}, "in_general": "One step of many-body perturbation theory corrects each spin's band edges, in the ground state's magnetic order. Multiplets and phonons are left out, as is spin–orbit coupling unless named. Against 15 magnets' measured, mostly optical gaps, G₀W₀ from r²SCAN missed by 0.35 eV on average. From HSE06 it was near for Mn²⁺, and otherwise 0.8–1.8 eV too wide. In one more, nearly gapless in r²SCAN, both were far too narrow. VASP calculates every self-energy. Our own scripts extrapolate its results in mesh and basis, carry the basis's effect from state to state by a fit, interpolate between k-points, and add spin–orbit shifts from r²SCAN+U, or else PBEsol+U."}, "notes": ["Its times may leave out other runs that it had begun."], "structure": {"cell": {"a": 8.065}, "sites": [["Ce", "2a", 0, 0, 0], ["Ru", "8c", 0.25, 0.25, 0.25], ["P", "24g", 0, 0.1436, 0.3567]], "relaxed_in": "r²SCAN", "starting_structure": "a calculated one from the Materials Project"}, "notes_on_the_results": {"notes": ["In so large a cell the basis's effect is found with parallel spins, and with those r²SCAN+U left no gap."]}, "run_times": {"this_calculation": ["VASP, G₀W₀@r²SCAN+U quasiparticle energies with ground states in r²SCAN and r²SCAN+U, 2 runs (1 k-point, 100 eV screening cutoff, spin-polarised): 8.9 min (17 atoms, 672 bands) and 13 min (34 atoms, 1,328 bands) on 16 vCPUs (AMD EPYC).", "VASP, ground state for G₀W₀, unfinished (17 atoms, 1 k-point): 6.5 min on 32 vCPUs (Intel Xeon).", "VASP, ground state for G₀W₀, unfinished (17 atoms, 1 k-point): 5.7 min on 16 vCPUs (Intel Xeon).", "Together these used 11 vCPU-hours."]}}